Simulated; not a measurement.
{"formula": "Zn3As2", "space_group": "P4_2/nmc", "property": "the gap in a hybrid made for molecules, with unscreened exchange at long range", "method": {"name": "a long-range corrected hybrid, starting from the crystal as relaxed in r²SCAN", "program": "dft", "settings": {"hybrid": "CAM-B3LYP"}, "run_in": "CAM-B3LYP", "as_run": ["The DFT code calculated the crystal as relaxed in r²SCAN, with no atom moved, in CAM-B3LYP, which has 19% exact exchange at short range and 65% at long range, with parameters fitted to molecules."], "in_general": "CAM-B3LYP (Yanai et al., 2004) and LC-ωPBE (Vydrov and Scuseria, 2006) lack a crystal's screening. Spin–orbit coupling and zero-point motion are left out. Allowing for those, in our tests CAM-B3LYP's gaps were 1 to 3 eV too wide in semiconductors and main-group oxides, and LC-ωPBE's 4 to 5, reaching 5 and 7 with partly filled d shells. CAM-B3LYP was within about 1 eV in alkali halides and alkaline-earth fluorides. The DFT code gives the levels and the moments. Our own scripts find the band edges, taking levels between the k-mesh's points from a like hybrid of shorter range."}, "notes": ["The DFT code calculated the crystal as relaxed in r²SCAN, with no atom moved, in CAM-B3LYP, which has 19% exact exchange at short range and 65% at long range, with parameters fitted to molecules."], "structure": {"origin_choice": 2, "cell": {"a": 8.316, "c": 11.736}, "sites": [["Zn", "8g", 0.25, 0.0302, 0.136], ["Zn", "8g", 0.25, 0.5029, 0.3951], ["Zn", "8g", 0.25, 0.5285, 0.8607], ["As", "4c", 0.75, 0.25, 0.0022], ["As", "4d", 0.25, 0.25, 0.4962], ["As", "8f", 0.002, 0.998, 0.25]], "relaxed_in": "r²SCAN", "starting_structure": "a calculated one from the Materials Project"}, "values": {"band_gap_by_CAM-B3LYP_in_eV": 2.76}, "notes_on_the_results": {"notes": ["Band gap (CAM-B3LYP): 2.76 eV, direct, at Γ. r²SCAN's own gap is 0.22 eV, and direct."]}, "run_times": {"this_calculation": ["CAM-B3LYP single point (40 atoms, 8 k-points): 4.1 min on 32 vCPUs (Intel Xeon).", "The DFT code, double-range-separated hybrid single point with band energies (40 atoms, 8 k-points, bands at 3 k-points): 3.1 min on 32 vCPUs (AMD EPYC).", "Together these used 3.9 vCPU-hours."]}}